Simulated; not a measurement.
{"material": "amorphous SiO₂/largely crystalline HfO₂ with an oxide layer of 50% In and 50% Ti", "family": "dipole layers between amorphous silica and largely crystalline hafnia", "design": {"dopant": "In", "codopant": "Ti", "share": 50}, "added_cations_1e14_per_cm2": {"In": 3.63, "Ti": 3.63}, "method": "Learned potentials made this structure. NEP89 quenched the two films, and PET-MAD relaxed them, and then, with every mass set to 25 u, melted the middle of the stack at 5000 K, held it at 3200 K for 4.5 ps, cooled it to 1400 K in 9 ps and then to 100 K, and relaxed it. r²SCAN at 500 eV (PAW, Γ point, dipole correction) then relaxed it for up to 12 steps, towards 0.12 eV/Å. Atoms tagged 0 stayed where the potentials put them, and those tagged 2 moved as one body. The undoped stacks' and crystalline oxides' values were calculated beforehand in the DFT code, with the same PAW files. A threshold shift is the vacuum step of a blank, which is the same stack with a layer of HfO₂, less this stack's.", "check_against_measurements": "This method missed its check: for six elements, differences between mean shifts were 0.32 V off, where 0.25 was allowed and predicting no change gives 0.44. That supports a large change's direction, and not its size. The other quantities are unchecked. No measured shift was compared for In. Measured with Ti alone, in other stacks: about +0.25 V for 1 nm of its oxide (Maeng et al., Applied Physics Letters 96, 082905, 2010).", "limits": "There is no silicon channel, gate metal or fixed charge, and the layer was put at the interface by hand. The potentials have no explicit long-range electrostatics. PET-MAD's energies favour large dipoles more than r²SCAN's do, so it probably exaggerates differences between layers. The slab's free faces can set its gap. The melt's height is fixed by an assumed volume for each oxide, which the added thickness mostly repeats.", "note": "This is one small glass. Its step scatters from glass to glass by 0.6 to 1.2 V, depending on the layer, so only the mean of many is a prediction. A state's shares are as the DFT code divides it among the atoms, and another division would give other shares.", "zero_of_the_shifts": "The blank only adds HfO₂ to HfO₂, which should shift nothing, yet its vacuum step lies 0.26 ± 0.05 V from that of the stack with no layer, for an unknown cause. So the zero of these shifts is unsure by about that much, and those from the blank were mostly more negative than the measured ones. This layer's mean shift is negative from the blank and positive from the stack with no layer, so the calculation doesn't show which way it moves a threshold.", "threshold_shift_of_all_cells_V": {"mean": -0.048, "standard_error": 0.059, "cells": 126, "mean_from_the_stack_with_no_layer": 0.223}, "r2SCAN": {"vacuum_step_hafnia_less_silica_eV": -1.142, "slab_gap_eV": 3.395, "highest_filled_state_shares": {"Si": 0.0, "O": 0.96, "Hf": 0.04, "Ti": 0.0, "In": 0.0}, "lowest_empty_state_shares": {"Si": 0.02, "O": 0.5, "Hf": 0.04, "Ti": 0.1, "In": 0.34}, "threshold_shift_V": -0.653, "largest_force_left_eV_per_angstrom": 0.279, "dopants": {"In": {"effective_coordination_number": 4.01, "oxygen_bond_angstrom": 2.066, "share_of_its_oxygens_on_Si": 0.43, "share_of_its_oxygens_on_Hf": 0.36}, "Ti": {"effective_coordination_number": 4.3, "oxygen_bond_angstrom": 1.86, "share_of_its_oxygens_on_Si": 0.33, "share_of_its_oxygens_on_Hf": 0.33}}, "Si_O_Si_bridges": 42, "oxygens_on_one_Si": 12, "O_O_bonds": 0}, "structure_from_the_learned_potentials": {"cell_angstrom": [10.5, 10.5, 29.0], "elements": "Si O O Si O O Si O O O O O O O O O O O Si Si O Si O O O O Si Si O O Si O O Si Si O Si O Si Si O O O O Si Si O O O O O O O Si Si O O O Si Si Si O O Si O O O Si O O O Si O O O O Hf O O O O Hf O O O O Hf O O O O O O Hf O Hf O O Hf O O O O Hf Hf Hf Hf Hf O Hf Hf Hf Hf O Hf Hf Hf O Hf O O O O Hf O Hf O O O O O O O O O O Hf O O Hf O Hf O O Ti Ti O Ti In In O O O O In In O O O O O O Ti O O O", "tags": "0010011010001101100100001001101110110010011110000110110111001001011101011112112111121122221212222122122211212111212211221112211122121222112221121111111111111111111111", "positions_angstrom": [[9.808, 4.388, 6.164], [6.827, 3.411, 7.958], [9.59, 7.127, 12.329], [0.954, 9.727, 6.611], [6.502, 7.398, 5.615], [4.884, 6.685, 10.027], [2.973, 4.486, 9.325], [2.878, 5.903, 8.52], [8.598, 7.558, 9.948], [0.759, 0.532, 5.626], [5.803, 4.938, 6.167], [9.678, 7.114, 7.619], [5.289, 5.783, 12.386], [2.01, 1.175, 13.43], [9.866, 4.404, 7.779], [3.059, 8.368, 9.375], [9.046, 1.724, 12.24], [4.779, 7.23, 7.452], [6.358, 0.833, 6.599], [8.553, 0.684, 13.412], [8.28, 4.0, 5.77], [10.03, 7.358, 6.056], [0.396, 3.266, 5.671], [7.738, 0.859, 7.498], [6.329, 4.21, 10.536], [0.888, 8.255, 5.93], [6.811, 3.658, 6.361], [9.931, 7.045, 10.773], [2.277, 9.738, 11.583], [4.859, 0.7, 7.316], [10.456, 4.25, 9.276], [2.955, 7.2, 11.74], [5.813, 3.316, 13.148], [3.263, 0.778, 7.75], [5.821, 3.322, 9.259], [3.31, 4.756, 10.912], [3.914, 7.117, 8.796], [10.159, 9.804, 7.633], [4.625, 0.804, 10.437], [6.037, 6.415, 6.811], [4.265, 3.652, 8.777], [0.359, 5.463, 14.078], [5.754, 1.822, 9.886], [1.53, 3.79, 9.194], [4.102, 6.122, 11.35], [0.844, 1.93, 6.476], [7.196, 6.24, 7.969], [6.655, 10.052, 5.618], [10.175, 5.834, 5.489], [0.872, 1.4, 11.037], [10.323, 5.6, 10.148], [2.39, 1.992, 7.039], [0.703, 8.01, 10.478], [2.112, 0.802, 11.844], [7.415, 8.677, 6.013], [4.294, 5.59, 17.76], [9.635, 3.143, 10.116], [3.387, 0.748, 9.355], [9.21, 0.554, 8.145], [8.287, 7.394, 8.388], [9.78, 1.698, 10.798], [6.299, 2.237, 5.755], [8.869, 8.301, 5.368], [2.244, 8.331, 10.795], [10.222, 1.77, 7.676], [7.853, 9.976, 12.661], [2.029, 9.677, 15.659], [6.329, 4.513, 12.145], [7.6, 8.695, 7.655], [9.151, 0.597, 9.768], [2.43, 9.941, 7.279], [4.259, 6.719, 16.552], [6.168, 5.395, 19.92], [9.594, 0.223, 20.094], [5.99, 7.985, 19.572], [6.212, 9.054, 23.62], [7.666, 3.777, 14.652], [2.829, 5.356, 20.032], [2.714, 9.056, 23.622], [6.325, 2.59, 19.543], [7.501, 1.495, 14.413], [8.089, 1.485, 19.274], [1.282, 4.409, 16.653], [4.459, 6.651, 21.618], [2.909, 4.099, 14.188], [10.275, 7.729, 15.358], [4.457, 2.653, 23.194], [9.711, 6.615, 23.579], [0.961, 9.376, 21.809], [2.711, 3.802, 23.632], [8.317, 5.598, 15.332], [6.208, 1.36, 23.565], [5.572, 6.557, 15.656], [2.711, 10.491, 22.089], [0.953, 1.405, 21.609], [6.213, 10.491, 22.092], [4.457, 1.4, 21.608], [4.769, 0.522, 17.657], [9.712, 10.495, 22.095], [9.712, 9.058, 23.627], [8.431, 3.312, 18.367], [4.462, 9.374, 21.803], [7.961, 1.404, 21.613], [4.463, 7.907, 23.199], [0.838, 0.759, 19.276], [6.227, 4.089, 18.229], [0.958, 2.653, 23.199], [2.47, 4.347, 18.365], [6.206, 3.802, 23.622], [0.963, 7.581, 19.68], [7.69, 6.793, 19.3], [10.179, 3.027, 17.152], [7.964, 7.907, 23.2], [4.12, 3.185, 18.452], [6.209, 5.242, 22.098], [2.71, 5.242, 22.105], [4.24, 6.932, 19.575], [4.325, 8.122, 17.43], [0.962, 7.909, 23.204], [9.709, 1.362, 23.57], [7.31, 5.7, 17.673], [2.777, 0.507, 19.891], [1.611, 6.571, 18.123], [9.711, 5.245, 22.105], [7.964, 6.653, 21.617], [6.119, 9.441, 18.1], [9.303, 3.123, 15.408], [6.205, 0.112, 19.886], [7.962, 4.127, 21.812], [7.965, 9.376, 21.807], [9.648, 6.604, 19.664], [2.711, 6.614, 23.575], [6.108, 9.598, 15.96], [2.707, 1.36, 23.56], [0.96, 4.128, 21.817], [6.214, 6.611, 23.57], [6.255, 1.154, 16.016], [0.799, 9.258, 18.526], [4.456, 4.124, 21.807], [7.959, 2.656, 23.199], [9.708, 3.804, 23.631], [4.556, 1.434, 19.44], [1.215, 2.863, 18.836], [0.957, 6.656, 21.621], [1.017, 0.589, 14.924], [7.312, 7.07, 16.016], [2.855, 8.136, 20.077], [1.796, 5.158, 15.012], [6.083, 9.15, 12.79], [1.216, 8.085, 16.713], [7.383, 0.583, 17.641], [1.092, 1.811, 16.103], [9.879, 1.256, 17.955], [6.375, 3.252, 16.26], [3.95, 2.516, 13.563], [4.073, 9.58, 15.373], [5.241, 9.988, 11.028], [7.758, 7.802, 14.451], [4.559, 1.122, 14.913], [3.614, 1.546, 11.625], [7.687, 8.144, 17.64], [7.764, 4.748, 12.838], [9.419, 6.77, 14.129], [9.862, 0.241, 14.275], [4.423, 8.616, 13.652], [2.856, 6.687, 15.705]]}, "structure_after_r2SCAN": {"cell_angstrom": [10.5, 10.5, 29.0], "elements": "Si O O Si O O Si O O O O O O O O O O O Si Si O Si O O O O Si Si O O Si O O Si Si O Si O Si Si O O O O Si Si O O O O O O O Si Si O O O Si Si Si O O Si O O O Si O O O Si O O O O Hf O O O O Hf O O O O Hf O O O O O O Hf O Hf O O Hf O O O O Hf Hf Hf Hf Hf O Hf Hf Hf Hf O Hf Hf Hf O Hf O O O O Hf O Hf O O O O O O O O O O Hf O O Hf O Hf O O Ti Ti O Ti In In O O O O In In O O O O O O Ti O O O", "tags": "0010011010001101100100001001101110110010011110000110110111001001011101011112112111121122221212222122122211212111212211221112211122121222112221121111111111111111111111", "positions_angstrom": [[9.808, 4.388, 6.164], [6.827, 3.411, 7.958], [9.661, 6.873, 12.252], [0.954, 9.727, 6.611], [6.502, 7.398, 5.615], [4.842, 6.706, 10.074], [2.969, 4.477, 9.314], [2.878, 5.903, 8.52], [8.581, 7.516, 9.954], [0.759, 0.532, 5.626], [5.803, 4.938, 6.167], [9.678, 7.114, 7.619], [5.233, 5.659, 12.387], [1.936, 1.185, 13.358], [9.866, 4.404, 7.779], [3.034, 8.36, 9.366], [9.104, 1.586, 12.239], [4.779, 7.23, 7.452], [6.358, 0.833, 6.599], [8.637, 0.38, 13.273], [8.28, 4.0, 5.77], [10.03, 7.358, 6.056], [0.396, 3.266, 5.671], [7.738, 0.859, 7.498], [6.357, 4.248, 10.486], [0.888, 8.255, 5.93], [6.811, 3.658, 6.361], [9.961, 7.009, 10.702], [2.326, 9.686, 11.619], [4.859, 0.7, 7.316], [10.489, 4.218, 9.255], [2.787, 7.085, 11.687], [5.838, 3.17, 13.015], [3.263, 0.778, 7.75], [5.821, 3.35, 9.245], [3.298, 4.718, 10.896], [3.914, 7.117, 8.796], [10.159, 9.804, 7.633], [4.627, 0.833, 10.371], [6.037, 6.415, 6.811], [4.265, 3.652, 8.777], [0.114, 4.623, 13.69], [5.759, 1.86, 9.874], [1.55, 3.745, 9.139], [4.05, 6.095, 11.384], [0.844, 1.93, 6.476], [7.196, 6.24, 7.969], [6.655, 10.052, 5.618], [10.175, 5.834, 5.489], [0.909, 1.32, 10.924], [10.424, 5.619, 10.035], [2.39, 1.992, 7.039], [0.639, 8.095, 10.456], [2.126, 0.767, 11.796], [7.415, 8.677, 6.013], [4.234, 5.145, 17.415], [9.682, 3.144, 10.159], [3.356, 0.788, 9.342], [9.21, 0.554, 8.145], [8.287, 7.394, 8.388], [9.819, 1.667, 10.784], [6.299, 2.237, 5.755], [8.869, 8.301, 5.368], [2.203, 8.307, 10.774], [10.222, 1.77, 7.676], [8.131, 9.654, 12.375], [2.067, 9.336, 15.24], [6.315, 4.461, 12.105], [7.6, 8.695, 7.655], [9.13, 0.602, 9.757], [2.43, 9.941, 7.279], [4.258, 6.35, 16.287], [6.042, 4.962, 19.633], [9.5, -0.228, 19.774], [5.878, 7.569, 19.353], [6.088, 8.611, 23.306], [7.642, 3.334, 14.447], [2.759, 4.892, 19.719], [2.59, 8.614, 23.308], [6.189, 2.162, 19.237], [7.409, 1.033, 14.161], [7.949, 1.032, 18.983], [1.058, 4.105, 16.378], [4.335, 6.208, 21.303], [2.864, 4.028, 14.174], [10.78, 6.685, 15.006], [4.333, 2.21, 22.88], [9.587, 6.172, 23.265], [0.837, 8.933, 21.494], [2.587, 3.359, 23.317], [8.328, 5.062, 15.266], [6.084, 0.917, 23.25], [5.59, 6.249, 15.402], [2.587, 10.048, 21.774], [0.829, 0.962, 21.295], [6.089, 10.048, 21.778], [4.333, 0.958, 21.294], [4.697, 0.146, 17.366], [9.588, 10.052, 21.78], [9.588, 8.616, 23.312], [8.266, 2.928, 18.116], [4.338, 8.931, 21.489], [7.837, 0.961, 21.298], [4.339, 7.464, 22.884], [0.721, 0.409, 18.946], [6.089, 3.681, 17.962], [0.834, 2.21, 22.885], [2.353, 3.969, 18.026], [6.082, 3.359, 23.307], [0.843, 7.226, 19.374], [7.56, 6.393, 19.082], [10.016, 2.703, 16.965], [7.84, 7.464, 22.885], [3.978, 2.761, 18.125], [6.085, 4.799, 21.784], [2.586, 4.8, 21.79], [4.096, 6.517, 19.274], [4.29, 7.674, 17.291], [0.838, 7.466, 22.89], [9.585, 0.92, 23.255], [7.206, 5.303, 17.452], [2.645, 0.107, 19.566], [1.607, 6.2, 17.876], [9.587, 4.802, 21.791], [7.84, 6.21, 21.302], [5.965, 8.995, 17.826], [9.242, 2.562, 15.192], [6.08, -0.312, 19.583], [7.838, 3.684, 21.497], [7.841, 8.933, 21.492], [9.543, 6.234, 19.341], [2.587, 6.171, 23.261], [5.929, 9.171, 15.649], [2.583, 0.917, 23.245], [0.836, 3.686, 21.502], [6.09, 6.169, 23.255], [6.126, 0.716, 15.777], [0.74, 8.89, 18.163], [4.332, 3.682, 21.492], [7.835, 2.213, 22.884], [9.584, 3.361, 23.317], [4.419, 1.04, 19.133], [1.052, 2.556, 18.598], [0.833, 6.213, 21.307], [1.054, 0.357, 14.803], [7.336, 6.603, 15.881], [2.719, 7.706, 19.853], [1.466, 4.982, 14.775], [6.279, 9.04, 12.295], [1.342, 7.766, 16.418], [7.286, 0.104, 17.341], [1.128, 1.379, 16.164], [9.701, 0.914, 17.711], [6.297, 2.83, 15.975], [3.935, 2.474, 13.572], [4.051, 9.138, 14.717], [5.308, 9.969, 10.756], [8.101, 7.384, 14.472], [4.51, 0.743, 14.533], [3.645, 1.476, 11.609], [7.592, 7.749, 17.427], [7.762, 4.678, 12.796], [9.396, 6.105, 13.884], [9.903, -0.076, 14.178], [4.68, 8.245, 13.053], [2.898, 6.491, 15.422]]}, "run_times": ["melt and quench of 2 cells with the learned potential PET-MAD, 64 runs (166 atoms): 2,006 to 6,057 s each on 4 vCPUs (AMD EPYC, Intel Xeon).", "r²SCAN relaxation, 127 runs (166 atoms): 87 to 971 s each on 16 vCPUs (AMD EPYC, Intel Xeon).", "HSE06 single point, 4 runs (166 atoms): 554 to 1,938 s each on 16 vCPUs (AMD EPYC, Intel Xeon)."]}